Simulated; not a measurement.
{"formula": "CsRbK2I4", "space_group": "P2/m", "property": "Bader charges", "method": {"name": "r²SCAN+rVV10, with Bader's analysis of the density", "program": "our DFT code", "known_error": "In our tests on over 100 crystals, our DFT code's and VASP's mean charges of an element differed by 0.01 e in the median, and by about 0.3 e at most, in perchlorates, where our DFT code's match a calculation with all the electrons."}, "notes": ["A Bader charge is not an oxidation state: in a salt it's usually smaller, and in an alloy it also counts how the atoms share the space.", "Our own script averages the atoms' charges, and gives any maximum of the density on a bond between two like atoms of a non-metal or metalloid to those atoms.", "The values leave out spin–orbit coupling.", "The remaining notes are on the crystal's structure and ground state.", "The gap of a halide in r²SCAN+rVV10 is typically 25 to 35% too narrow, by our tests.", "With spin–orbit coupling a gap in r²SCAN+rVV10 is usually too narrow, so it needn't be nearer the real one than the gap without."], "structure": {"cell": {"a": 8.859, "b": 5.104, "c": 8.927, "beta": 109.24}, "sites": [["Cs", "1a", 0, 0, 0], ["Rb", "1e", 0.5, 0.5, 0], ["K", "1f", 0, 0.5, 0.5], ["K", "1g", 0.5, 0, 0.5], ["I", "2m", 0.2511, 0, 0.7334], ["I", "2n", 0.264, 0.5, 0.2721]], "relaxed_in": "r²SCAN+rVV10", "starting_structure": "a calculated one from the Alexandria database"}, "values": {"mean_charges_e": {"Cs": 0.8, "Rb": 0.83, "K": 0.83, "I": -0.82}, "mean_basin_volumes_Å3": {"Cs": 40.9, "Rb": 31.4, "K": 23.4, "I": 63.8}}, "ground_state": {"method": "r²SCAN+rVV10", "program": "our DFT code", "energy_above_hull_meV_per_atom": 17, "magnetic_order": "none"}, "run_times": {"this_property": ["Our DFT code, r²SCAN+rVV10 single point with Bader charges (8 atoms, 120 k-points): 41 s on 4 vCPUs (Intel Xeon)."]}}